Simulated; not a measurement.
{"formula": "V2Ni3Ga", "space_group": "Cmmm", "property": "magnetic ground state among collinear orders", "method": {"name": "r²SCAN", "program": "dft", "known_error": "On metals of V to Ni other than oxides and halides in our tests, it told rightly whether a magnet has a net moment or is an antiferromagnet in 82 of 96, made strong magnets' net moments 14% too large on average, and gave moments to 13 of 22 that have no magnetic order. Its competing phases and elements may have used any of our builds. Put on one zero, their energies agreed within 0.13 meV per atom in nine of ten, but about one magnetic run in fifty ended in another state."}, "notes": ["The moments are spins alone, and a site's is that within a sphere whose radius is about 0.4 of its atom's shortest bond.", "A label such as Ni1 counts that element's sites, in the structure's order.", "The polarisation is averaged over about 0.1 eV.", "Moments that are too large can reverse the polarisation's sign, as they do in iron.", "In our tests r²SCAN made most magnetic metals' net moments too large, a few by over half. A weak moment can be several times too large, and even a large one may not be real."], "caution": "Some of these results are doubtful; see the notes after them.", "values": {"magnetic_order": "ferromagnetic", "kind_of_order_is_decided_in_this_method": true, "net_moment_μB_per_formula_unit": 4.32, "magnetisation_T": 0.69, "site_moments_μB": {"V": 1.23, "Ni1": 0.5, "Ni2": 0.56}, "spin_polarisation_at_fermi_level_percent": 16, "list_of_orders": [{"order": "parallel spins", "energy_meV_per_magnetic_atom": 0}, {"order": "spins opposed in none of the V–V pairs at 2.62 Å, all at 3.42 Å and all at 3.78 Å (no moment on Ni)", "energy_meV_per_magnetic_atom": 32}, {"order": "spins opposed in all of the Ni2–V pairs at 2.49 Å, none at 2.56 Å, all of the V–V pairs at 2.62 Å, none at 3.42 Å and none at 3.78 Å (0.3 μB on Ni)", "energy_meV_per_magnetic_atom": 35}]}, "structure": {"cell": {"a": 3.811, "b": 11.184, "c": 3.409}, "sites": [["V", "4i", 0, 0.3305, 0], ["Ni", "2c", 0.5, 0, 0.5], ["Ni", "4j", 0, 0.1678, 0.5], ["Ga", "2a", 0, 0, 0]], "relaxed_in": "r²SCAN", "starting_structure": "a calculated one from the Alexandria database"}, "ground_state": {"method": "r²SCAN", "program": "dft", "energy_above_hull_meV_per_atom": 69}, "notes_on_the_results": {"notes": ["By their coarse meshes of k-points, the list's energies can be several meV off.", "This is the lowest state found from 32 collinear starts. The list's distances and energies, per V or Ni atom, are from rougher runs with fewer k-points, on the structure relaxed from parallel spins. With the two compared states relaxed and with the full k-points, the best other state lies 13.6 meV per V or Ni atom higher. The list leaves out further states, from +39 up.", "The best other state, which lay at +32 meV per V or Ni atom in the rougher runs, has relaxed into a structure that differs from the ground state's by a strain of up to 5.2% and shifts of up to 0.02 Å. A start with parallel spins that is relaxed from there reaches no clearly lower form."]}}